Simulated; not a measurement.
{"formula": "Rb3Bi", "space_group": "Fm-3m", "property": "lattice thermal conductivity", "of": {"temperature_K": 300}, "method": {"name": "harmonic phonons by finite displacements in r²SCAN+rVV10", "program": "Our DFT code for the forces and phonopy 4.13 for the interpolation, with our own scripts for the force constants and sums", "known_error": "In our tests of r²SCAN, 11 of 136 crystals with a measured structure had an imaginary mode, and in 7 crystals whose lowest mode was at 20i to 73i cm⁻¹, VASP's lay within 9 cm⁻¹ of it."}, "notes": ["The vibrations are calculated without spin–orbit coupling, which can shift them with such heavy atoms.", "The remaining notes are on the crystal's structure and ground state.", "The ground state's two gaps alone don't show whether spin–orbit coupling has inverted the bands.", "Without spin–orbit coupling, the gap in r²SCAN+rVV10 of a compound of Pb, Bi or Po can be far wider than the real one, as it is in PbTe and Bi₂Te₃.", "With spin–orbit coupling a gap in r²SCAN+rVV10 is usually too narrow, unless the bands are inverted, so it needn't be nearer the real one than the gap without."], "values": {"conductivity_W_per_m_K": null}, "structure": {"cell": {"a": 8.893}, "sites": [["Rb", "4a", 0, 0, 0], ["Rb", "8c", 0.25, 0.25, 0.25], ["Bi", "4b", 0.5, 0.5, 0.5]], "relaxed_in": "r²SCAN+rVV10", "starting_structure": "a calculated one from the Materials Project"}, "ground_state": {"method": "r²SCAN+rVV10", "program": "our DFT code", "energy_above_hull_meV_per_atom": 0, "magnetic_order": "none"}, "notes_on_the_results": {"notes": ["No conductivity was calculated, since the Boltzmann equation needs every phonon to be real.", "There are imaginary modes at 1 of the 8 wavevectors that were calculated. The lowest calculated mode is 10i cm⁻¹ at X. It has 78% of its kinetic energy on Rb and 22% on Bi, and moves the atoms mostly across the wavevector. Rb moves furthest. So the crystal would probably distort at 0 K, unless zero-point motion prevents it. Heat can make such a structure stable, which harmonic phonons can't show."]}, "run_times": {"this_property": ["Our DFT code, r²SCAN+rVV10 single point (4 atoms, 8×8×8 k-mesh): 17 s on 4 vCPUs (Intel Xeon).", "Our DFT code, r²SCAN+rVV10 single point, 17 runs: from 14 s (4 atoms, 8×8×8 k-mesh) to 1.8 min (16 atoms, 128 k-points) on 16 vCPUs, summing to 13 min.", "Our DFT code, r²SCAN DFPT permittivity and Born charges with their ground state (4 atoms, 6×6×6 k-mesh, 9×9×9 k-mesh for the density and further k-points of its own for the field's response): 59 s on 4 vCPUs (Intel Xeon).", "phonopy, phonon spectrum and thermal properties from given force constants (4 atoms): 2 s on 4 vCPUs (Intel Xeon).", "phonopy, phonon density of states from given force constants (4 atoms): 3 s on 4 vCPUs (Intel Xeon).", "Together these used 3.5 vCPU-hours."]}}